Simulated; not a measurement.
{"film": "amorphous Ga₂O₃", "defect": "an oxygen vacancy", "method": "Plane-wave PAW DFT in VASP 6.6.1, with the potentials In_d, Ga_d_GW, Zn, O and H, at 450 eV, in a periodic amorphous cell of about 72 metal atoms, made self-consistent at the one k-point (¼, ¼, ¼). Each run begins with a rough one in PBEsol, which in a charged cell gives a BRMIX warning, as it starts from neutral atoms. Every run is a single point at a structure that r²SCAN relaxed in our DFT code, in a cell that a learned potential had quenched. A defect's structure is a minimum from a search about one site. It needn't be the lowest there, nor its charge the stable one. The cell has one defect for about 100 O, and a uniform background cancels any charge. Its O are matched to the perfect film's by the least movement, which also names any vacant site, and a distance from the defect is from the nearest of that site and its H. r²SCAN and LAK are meta-GGAs, and HSE06 is a screened hybrid. A hyperfine coupling, as ESR or ENDOR sees it, is between the cell's one unpaired electron and a nucleus, with the atoms at rest, scalar relativity and no spin–orbit coupling. It has an isotropic (Fermi contact) part and a dipolar one, and its principal values include both. The core's polarisation is included for O, and left out for the metals. The nuclear g-factors are 5.586 for ¹H, −0.758 for ¹⁷O, 1.231 for ¹¹⁵In, 1.344 for ⁶⁹Ga and 0.350 for ⁶⁷Zn, from PySCF's table. An atom's spin is that within its own sphere, so the atoms' spins add up to less than one, and H's small sphere holds only about 37% of a neutral H atom's. The spread is the share of the atoms over which the spin lies, by the participation ratio of their spins' sizes. The pattern's standard deviation is that in field of all the ESR lines together, resolved splittings included, from the couplings of all the cell's In, Ga and H, taken as those isotopes, over all directions, at a g of 2 and in a much greater field. It isn't one line's width, and where one nucleus gives most of it, ESR may see separate lines. In, Ga and Zn count as bonded to O within 2.65, 2.35 and 2.5 Å, and to H within 2.45, 2.2 and 2.25, and H to O within 1.3.", "film's_making": "The film is modelled by 8 cubic, periodic and stoichiometric cells of 180 atoms, with no surface and no hydrogen of their own. A learned potential cooled each from a melt, at 10 K/ps from 1,900 to 700 K, at no pressure. r²SCAN relaxed the cells to zero pressure, though a cube keeps a shear stress of about 1 GPa, and aged them: it put a vacancy (neutral, and +2) or a proton at each O, or a hydride beside each metal atom, relaxed, undid that and relaxed again, and kept any form that was over 0.04 eV lower with no O–O or metal–metal bond. A wider search can still find lower ones. A sputtered or ALD film isn't made so, and its structure may differ.", "known_errors": "Such a form is almost never the stable one, and many sites have none. Of about 2,100, 99% lay over the mean of the two neighbouring charges in HSE06, and a neutral H atom by 1.7 to 3.2 eV. In eight small radicals in r²SCAN, each element's largest principal values were on average within 3% of those of PySCF with all electrons. In another, whose spin lies in a p orbital of O, r²SCAN's isotropic part there was 50% too large, and HSE06's 4%. At a Zn with spin in its d shell, the core's term that is left out can exceed the isotropic coupling. In six defects' cells in r²SCAN, four k-points moved the largest isotropic coupling by at most 3%, though in three the gap closed, so a larger cell, which wasn't tried, might not hold the electron so. LAK's and HSE06's values are at r²SCAN's structure, and would differ at their own. No second code has repeated a film.", "lab_check": "Against the largest principal values at ten nuclei, of interstitial Zn in ZnSe, H in CaF₂, muonium in MgO and the radicals ZnH, GaO and InO, HSE06's median miss was 5%, with eight within 30%, which passes our bars of 15% and three quarters. r²SCAN's was 5%, and LAK's 6%. But the only Ga and In among them, in GaO and InO, were 46 and 68% too small in HSE06, 30 and 44% in r²SCAN, and 10 and 12% in LAK. We found no measured coupling of a vacancy, or in a film.", "series": "Hyperfine couplings: oxygen vacancies in amorphous Ga₂O₃", "cell": {"name": "cell 7, site 75", "atoms_with_no_defect": "Ga72 O108", "side_Å": 12.8, "film's_density_g/cm³": 5.26}, "charge": "+1", "metals_about_the_vacant_site_in_the_perfect_film": "Ga2", "about_this_form": ["This form is a minimum in r²SCAN, but not in HSE06. Relaxing it in HSE06 in our DFT code led to another structure, with a move of 1.0 Å and a formation energy about 0.5 eV lower. All values here, HSE06's included, are at r²SCAN's structure."], "electrons": "one more than O²⁻, OH⁻, H⁻ and H₂ need", "spin's_spread": {"r²SCAN": 0.029, "LAK": 0.03, "HSE06": 0.026}, "atom_with_the_most_spin_in_its_sphere": {"r²SCAN": "Ga 33", "LAK": "Ga 33", "HSE06": "Ga 33"}, "nuclei,_which_are_any_H_and_the_atoms_with_the_most_spin_or_contact_density": [{"nucleus": "⁶⁹Ga of atom 33", "neighbours": "O at 1.82, 1.86 and 1.93 Å; nearest metal Ga at 2.78 Å", "from_the_defect_Å": 1.76, "in_the_perfect_film": "O at 1.78, 1.83, 1.86 and 1.93 Å; nearest metal Ga at 2.77 Å", "moved_from_there_Å": 0.05, "spin_in_s,_p_and_d": {"r²SCAN": "0.108 0.122 0.003", "LAK": "0.108 0.117 0.002", "HSE06": "0.110 0.124 0.006"}, "isotropic_coupling_MHz": {"r²SCAN": 2062, "LAK": 2097, "HSE06": 2072}, "principal_values_MHz": {"r²SCAN": [1985, 1986, 2215], "LAK": [2017, 2018, 2255], "HSE06": [1993, 1994, 2230]}}, {"nucleus": "¹⁷O of atom 160", "neighbours_(and_how_many_O_each_metal_has)": "Ga at 1.82 Å (3 O), Ga at 1.93 Å (5 O), Ga at 1.96 Å (6 O)", "from_the_defect_Å": 3.02, "in_the_perfect_film": "Ga at 1.83 Å (4 O), Ga at 1.92 Å (5 O), Ga at 1.96 Å (6 O)", "moved_from_there_Å": 0.03, "spin_in_s,_p_and_d": {"r²SCAN": "0.004 0.105 0.000", "LAK": "0.005 0.105 0.000", "HSE06": "0.005 0.099 0.000"}, "isotropic_coupling_MHz": {"r²SCAN": -36.3, "HSE06": -34.1}, "principal_values_MHz": {"r²SCAN": [-14.7, -15.4, -78.9], "LAK": [-20.4, -21.2, -81.0], "HSE06": [-13.6, -14.2, -74.6]}}, {"nucleus": "⁶⁹Ga of atom 26", "neighbours": "O at 1.82, 1.84, 1.92 and 2.04 Å; nearest metal Ga at 2.83 Å", "from_the_defect_Å": 1.94, "in_the_perfect_film": "O at 1.83, 1.86, 1.86, 1.93 and 2.29 Å; nearest metal Ga at 2.88 Å", "moved_from_there_Å": 0.18, "spin_in_s,_p_and_d": {"r²SCAN": "0.013 0.032 0.010", "LAK": "0.011 0.029 0.010", "HSE06": "0.014 0.034 0.011"}, "isotropic_coupling_MHz": {"r²SCAN": 234, "LAK": 207, "HSE06": 240}, "principal_values_MHz": {"r²SCAN": [208, 210, 284], "LAK": [180, 182, 261], "HSE06": [213, 215, 291]}}, {"nucleus": "¹⁷O of atom 128", "neighbours_(and_how_many_O_each_metal_has)": "Ga at 1.84 Å (4 O), Ga at 1.86 Å (3 O), Ga at 2.13 Å (5 O)", "from_the_defect_Å": 3.26, "in_the_perfect_film": "Ga at 1.84 Å (4 O), Ga at 1.86 Å (4 O), Ga at 2.10 Å (5 O)", "moved_from_there_Å": 0.05, "spin_in_s,_p_and_d": {"r²SCAN": "0.002 0.036 0.000", "LAK": "0.002 0.040 0.000", "HSE06": "0.002 0.034 0.000"}, "isotropic_coupling_MHz": {"r²SCAN": -17.7, "LAK": -19.0, "HSE06": -15.5}, "principal_values_MHz": {"r²SCAN": [-10.0, -10.3, -32.9], "LAK": [-11.2, -11.4, -34.5], "HSE06": [-8.0, -8.5, -30.1]}}, {"nucleus": "⁶⁹Ga of atom 43", "neighbours": "O at 1.85, 1.90, 1.93, 1.96 and 2.13 Å; nearest metal Ga at 2.78 Å", "from_the_defect_Å": 4.44, "in_the_perfect_film": "O at 1.85, 1.89, 1.93, 1.96 and 2.10 Å; nearest metal Ga at 2.77 Å", "moved_from_there_Å": 0.03, "spin_in_s,_p_and_d": {"r²SCAN": "0.002 0.001 0.001", "LAK": "0.002 0.001 0.001", "HSE06": "0.002 0.001 0.001"}, "isotropic_coupling_MHz": {"r²SCAN": 43.8, "LAK": 39.7, "HSE06": 39.9}, "principal_values_MHz": {"r²SCAN": [42.6, 43.0, 45.9], "LAK": [38.5, 38.9, 41.9], "HSE06": [38.6, 39.0, 41.9]}}, {"nucleus": "⁶⁹Ga of atom 71", "neighbours": "O at 1.88, 1.89, 1.90, 2.01 and 2.09 Å; nearest metal Ga at 2.80 Å", "from_the_defect_Å": 4.26, "in_the_perfect_film": "O at 1.82, 1.88, 1.88, 1.99 and 2.18 Å; nearest metal Ga at 2.79 Å", "moved_from_there_Å": 0.13, "spin_in_s,_p_and_d": {"r²SCAN": "0.001 0.002 0.001", "LAK": "0.001 0.002 0.001", "HSE06": "0.001 0.002 0.000"}, "isotropic_coupling_MHz": {"r²SCAN": 26.7, "LAK": 24.9, "HSE06": 24.8}, "principal_values_MHz": {"r²SCAN": [25.2, 25.3, 29.4], "LAK": [23.2, 23.4, 28.0], "HSE06": [23.5, 23.6, 27.5]}}], "ESR_pattern's_standard_deviation_mT": {"whole": {"r²SCAN": 83.0, "LAK": 84.3, "HSE06": 83.5}, "without_the_nucleus_that_adds_most": {"r²SCAN": 9.7, "LAK": 8.7, "HSE06": 9.9}}, "run_times": ["r²SCAN single point with spin, and hyperfine couplings, in VASP (179 atoms): 2,061 s on 16 vCPUs (AMD EPYC).", "LAK single point with spin, and hyperfine couplings, in VASP (179 atoms): 1,386 s on 16 vCPUs (Intel Xeon).", "HSE06 single point with spin, and hyperfine couplings, in VASP (179 atoms): 4,145 s on 32 vCPUs (AMD EPYC)."]}